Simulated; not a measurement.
{"material": "Bi(0001) on KCl(001) (rock salt structure)", "family": "metal films on oxides and halides", "design": {"metal": "Bi(0001)", "substrate": "KCl(001)"}, "interface": "Bi(0001) on KCl(001) (rock salt structure)", "metal_structure": "α-arsenic", "model": "A clean film on a clean face, at 0 K. It is strained to a common cell with at least six of its atoms to a layer, and never to a smaller one or a multiple of that, even where the two lattices match, so it usually meets the face at many different sites. The work of adhesion is the work to part them, or twice the metal's surface energy if that is less. The contact angle follows from it by the Young–Dupré equation.", "method": "r²SCAN+rVV10 with PAW, in the DFT code. The learned potential PET-MAD searched for the face's reconstruction and the film's placing, and DFT relaxed the lowest that it found, with the ceramic's lower half held and the film's outer layers rigid. There is no dipole correction. Each material's crystal, the ceramic's surface energy and the metal's were calculated once beforehand, and aren't among this design's timed runs. The crystals are from the DFT code, and a surface energy whose method isn't given above is from the DFT code.", "check_against_measurements": {"summary": "The work of adhesion was compared with published wetting, mostly read at second hand (Harding 1970, Ogino 1973, Li 1992, Gladkikh 2015, and others). Nearly all is of liquid drops, whose works were divided by 0.78, the median ratio of the liquids' measured tensions to the calculated surface energies. On 46 pairs, changes were 0.73 J/m² off, against 0.84 for predicting none, but changes of substrate alone were no better than predicting none, and Fe, Co and Ni on silica came out about 1 J/m² too low. So the least change is supported only for a change of metal. A single contact angle, fitted to all pairs, does better, at 0.60. Pairs that reacted in the laboratory were left out, though some are allowed here, such as Ti on MgO. The angle was not scored, and the height and the barrier are unchecked. Three pairs that were found later, on Y₂O₃ and BaTiO₃, were missed by 0.4 to 0.6 J/m², and leave those figures nearly as they are. Only 16 of the listed crystals were compared, so the rest are unchecked, as are films of Sb, Bi and compounds.", "properties": {"work of adhesion": {"bar": "missed, with an error in a change of 0.73 J/m² where at most 0.45 was allowed, and 73% of signs right where 80% were needed", "least_change_taken_as_resolved": "0.8 J/m²"}}, "failed": {"a work of adhesion's change between two substrates": "an error in a change of 0.68 J/m², against a bar of 0.45 and 0.60 for predicting no change"}}, "warnings": ["There is no spin–orbit coupling, which weakens the bonds of metallic bismuth, and lowers the conduction edge of a compound of lead or bismuth."], "work_of_adhesion_J_per_m2": 0.19, "work_to_part_J_per_m2": 0.19, "work_to_part_before_sides_relax_J_per_m2": 0.19, "work_to_part_by_PET_MAD_J_per_m2": 0.06, "given_back_as_sides_relax_J_per_m2": {"film": 0.0, "ceramic": 0.0}, "contact_angle_degrees": 114, "metal_surface_energy_J_per_m2": 0.31, "ceramic_surface_energy_mean_of_both_faces_J_per_m2": 0.21, "first_layer_above_highest_ceramic_atom_angstrom": 3.48, "first_layer_to_nearest_ceramic_atom": {"Bi–K": {"least_angstrom": 3.66, "mean_angstrom": 4.07, "film_atoms": 8, "film_atoms_near_the_least": 4, "near_means_within_angstrom": 0.35}, "Bi–Cl": {"least_angstrom": 3.61, "mean_angstrom": 4.05, "film_atoms": 8, "film_atoms_near_the_least": 3, "near_means_within_angstrom": 0.35}}, "in_the_top_angstrom_of_a_cell_of_the_bare_face": "1 Cl and 1 K", "area_angstrom2": 136.1, "film_principal_strains": [-0.0146, -0.0247], "angle_as_laid_between_film_shortest_in_plane_bond_and_face_shortest_repeat_degrees": 0.0, "k_mesh": [6, 1, 1], "electron_barrier_with_HSE06_edges_eV": 3.06, "ceramic_HSE06_gap_on_its_mesh_eV": 6.6, "barrier_range_over_the_middle_atoms_eV": 0.1, "barrier_definition": "The bulk's HSE06 conduction edge, lined up on the electrostatic potential at the slab's middle atoms, less the slab's r²SCAN+rVV10 Fermi level. The range is the span of those atoms' line-ups. That span is between single sites of a thin, relaxed slab, and isn't the mean's error. In 173 test designs the innermost atoms alone moved the mean by at most about 0.25 eV.", "crystals": ["Bi is indexed in R-3m, with a = 4.521 Å, c = 12.034 Å, as DFT relaxed it. It started from the Crystallography Open Database's entry 9009658, which PET-MAD relaxed first."], "structure_relaxed_by_PET_MAD": {"cell_angstrom": [[4.409, 0.0, 0.0], [0.0, 30.862, 0.0], [0.0, 0.0, 31.024]], "elements": ["K", "K", "K", "K", "K", "K", "K", "Cl", "Cl", "Cl", "Cl", "Cl", "Cl", "Cl", "K", "K", "K", "K", "K", "K", "K", "Cl", "Cl", "Cl", "Cl", "Cl", "Cl", "Cl", "K", "K", "K", "K", "K", "K", "K", "Cl", "Cl", "Cl", "Cl", "Cl", "Cl", "Cl", "Bi", "Bi", "Bi", "Bi", "Bi", "Bi", "Bi", "Bi", "Bi", "Bi", "Bi", "Bi", "Bi", "Bi", "Bi", "Bi", "Bi", "Bi", "Bi", "Bi", "Bi", "Bi", "Bi", "Bi", "Bi", "Bi", "Bi", "Bi", "Bi", "Bi", "Bi", "Bi", "Bi", "Bi", "Bi", "Bi", "Bi", "Bi", "Bi", "Bi", "Bi", "Bi", "Bi", "Bi", "Bi", "Bi", "Bi", "Bi"], "positions_angstrom": [[2.206, 2.204, 5.518], [2.206, 6.613, 5.518], [2.206, 11.022, 5.518], [2.206, 15.431, 5.518], [2.206, 19.84, 5.518], [2.206, 24.249, 5.518], [2.206, 28.658, 5.518], [0.0, 0.0, 5.5], [0.0, 4.409, 5.5], [0.0, 8.818, 5.5], [0.0, 13.227, 5.5], [0.0, 17.636, 5.5], [0.0, 22.045, 5.5], [0.0, 26.454, 5.5], [0.0, 0.0, 8.635], [0.0, 4.409, 8.635], [0.0, 8.818, 8.635], [0.0, 13.227, 8.635], [0.0, 17.636, 8.635], [0.0, 22.045, 8.635], [0.0, 26.454, 8.635], [2.204, 2.204, 8.635], [2.204, 6.613, 8.635], [2.204, 11.022, 8.635], [2.204, 15.431, 8.635], [2.204, 19.84, 8.635], [2.204, 24.249, 8.635], [2.204, 28.658, 8.635], [2.206, 2.184, 11.766], [2.207, 6.63, 11.773], [2.207, 11.04, 11.774], [2.207, 15.458, 11.737], [2.207, 19.845, 11.784], [2.206, 24.234, 11.738], [2.208, 28.636, 11.788], [0.002, -0.018, 11.788], [0.001, 4.409, 11.777], [0.003, 8.837, 11.777], [0.003, 13.252, 11.768], [0.003, 17.65, 11.773], [0.001, 22.042, 11.786], [0.003, 26.431, 11.763], [6.601, 54.68, 15.573], [4.395, 50.785, 15.539], [6.598, 46.938, 15.586], [4.397, 43.058, 15.565], [6.6, 39.235, 15.577], [4.4, 35.388, 15.543], [6.603, 31.535, 15.569], [4.399, 58.546, 15.55], [4.397, 55.984, 17.201], [6.6, 52.098, 17.18], [4.395, 48.24, 17.214], [6.601, 44.362, 17.213], [4.398, 40.51, 17.236], [6.602, 36.663, 17.214], [4.4, 32.831, 17.212], [6.603, 59.837, 17.206], [6.617, 57.279, 19.9], [4.413, 53.421, 19.9], [6.617, 49.563, 19.9], [4.413, 45.706, 19.9], [6.617, 41.848, 19.9], [4.413, 37.99, 19.9], [6.617, 34.132, 19.9], [4.413, 30.274, 19.9], [6.617, 54.707, 21.513], [4.413, 50.849, 21.513], [6.617, 46.992, 21.513], [4.413, 43.134, 21.513], [6.617, 39.276, 21.513], [4.413, 35.418, 21.513], [6.617, 31.56, 21.513], [4.413, 58.565, 21.513], [4.413, 55.993, 23.911], [6.617, 52.135, 23.911], [4.413, 48.278, 23.911], [6.617, 44.42, 23.911], [4.413, 40.562, 23.911], [6.617, 36.704, 23.911], [4.413, 32.846, 23.911], [6.617, 59.851, 23.911], [6.617, 57.279, 25.524], [4.413, 53.421, 25.524], [6.617, 49.563, 25.524], [4.413, 45.706, 25.524], [6.617, 41.848, 25.524], [4.413, 37.99, 25.524], [6.617, 34.132, 25.524], [4.413, 30.274, 25.524]]}, "structure_relaxed_by_DFT": {"cell_angstrom": [[4.409, 0.0, 0.0], [0.0, 30.862, 0.0], [0.0, 0.0, 31.024]], "elements": ["K", "K", "K", "K", "K", "K", "K", "Cl", "Cl", "Cl", "Cl", "Cl", "Cl", "Cl", "K", "K", "K", "K", "K", "K", "K", "Cl", "Cl", "Cl", "Cl", "Cl", "Cl", "Cl", "K", "K", "K", "K", "K", "K", "K", "Cl", "Cl", "Cl", "Cl", "Cl", "Cl", "Cl", "Bi", "Bi", "Bi", "Bi", "Bi", "Bi", "Bi", "Bi", "Bi", "Bi", "Bi", "Bi", "Bi", "Bi", "Bi", "Bi", "Bi", "Bi", "Bi", "Bi", "Bi", "Bi", "Bi", "Bi", "Bi", "Bi", "Bi", "Bi", "Bi", "Bi", "Bi", "Bi", "Bi", "Bi", "Bi", "Bi", "Bi", "Bi", "Bi", "Bi", "Bi", "Bi", "Bi", "Bi", "Bi", "Bi", "Bi", "Bi"], "positions_angstrom": [[2.206, 2.204, 5.518], [2.206, 6.613, 5.518], [2.206, 11.022, 5.518], [2.206, 15.431, 5.518], [2.206, 19.84, 5.518], [2.206, 24.249, 5.518], [2.206, 28.658, 5.518], [0.0, 0.0, 5.5], [0.0, 4.409, 5.5], [0.0, 8.818, 5.5], [0.0, 13.227, 5.5], [0.0, 17.636, 5.5], [0.0, 22.045, 5.5], [0.0, 26.454, 5.5], [0.0, 0.0, 8.635], [0.0, 4.409, 8.635], [0.0, 8.818, 8.635], [0.0, 13.227, 8.635], [0.0, 17.636, 8.635], [0.0, 22.045, 8.635], [0.0, 26.454, 8.635], [2.204, 2.204, 8.635], [2.204, 6.613, 8.635], [2.204, 11.022, 8.635], [2.204, 15.431, 8.635], [2.204, 19.84, 8.635], [2.204, 24.249, 8.635], [2.204, 28.658, 8.635], [2.204, 2.193, 11.727], [2.204, 6.615, 11.745], [2.204, 11.023, 11.762], [2.204, 15.438, 11.686], [2.204, 19.835, 11.759], [2.204, 24.238, 11.679], [2.204, 28.648, 11.774], [-0.0, -0.013, 11.804], [-0.0, 4.402, 11.698], [-0.0, 8.821, 11.796], [-0.0, 13.244, 11.733], [-0.0, 17.634, 11.787], [-0.0, 22.041, 11.795], [-0.0, 26.43, 11.74], [6.612, 54.665, 15.317], [4.408, 50.784, 15.25], [6.612, 46.961, 15.316], [4.408, 43.06, 15.27], [6.612, 39.243, 15.294], [4.408, 35.372, 15.306], [6.612, 31.527, 15.288], [4.408, 58.52, 15.264], [4.408, 55.975, 16.947], [6.612, 52.078, 16.917], [4.408, 48.253, 16.951], [6.612, 44.365, 16.925], [4.408, 40.515, 16.956], [6.612, 36.679, 16.963], [4.408, 32.802, 16.956], [6.612, 59.82, 16.928], [6.612, 57.288, 19.518], [4.408, 53.431, 19.518], [6.612, 49.573, 19.518], [4.408, 45.715, 19.518], [6.612, 41.857, 19.518], [4.408, 37.999, 19.518], [6.612, 34.142, 19.518], [4.408, 30.284, 19.518], [6.612, 54.717, 21.131], [4.408, 50.859, 21.131], [6.612, 47.001, 21.131], [4.408, 43.143, 21.131], [6.612, 39.285, 21.131], [4.408, 35.428, 21.131], [6.612, 31.57, 21.131], [4.408, 58.574, 21.131], [4.408, 56.002, 23.529], [6.612, 52.145, 23.529], [4.408, 48.287, 23.529], [6.612, 44.429, 23.529], [4.408, 40.571, 23.529], [6.612, 36.714, 23.529], [4.408, 32.856, 23.529], [6.612, 59.86, 23.529], [6.612, 57.288, 25.142], [4.408, 53.431, 25.142], [6.612, 49.573, 25.142], [4.408, 45.715, 25.142], [6.612, 41.857, 25.142], [4.408, 37.999, 25.142], [6.612, 34.142, 25.142], [4.408, 30.284, 25.142]]}, "run_times": ["search of a film's placings with PET-MAD (90 atoms): 48 s on 16 vCPUs (AMD EPYC).", "r²SCAN+rVV10 relaxation of a slab, 5 runs (42 to 90 atoms): 31 to 254 s each on 16 vCPUs (AMD EPYC, Intel Xeon).", "r²SCAN+rVV10 relaxation of a joined cell (90 atoms): 457 s on 16 vCPUs (Intel Xeon).", "r²SCAN+rVV10 relaxation of a bare slab, 2 runs (42 atoms): 25 to 39 s each on 16 vCPUs (AMD EPYC).", "r²SCAN+rVV10 relaxation of a bare film in the DFT code, 2 runs (48 atoms): 45 to 58 s each on 16 vCPUs (AMD EPYC).", "r²SCAN+rVV10 single point of a crystal (2 atoms): 8 s on 16 vCPUs (Intel Xeon).", "HSE06 single point of a crystal (2 atoms): 11 s on 16 vCPUs (Intel Xeon).", "r²SCAN+rVV10 single point of a joined cell (90 atoms): 32 s on 16 vCPUs (AMD EPYC)."]}